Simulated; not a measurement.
{"formula": "Mg2P2Se6", "space_group": "R-3", "property": "point defect", "of": {"defect": "Se vacancy"}, "method": {"name": "DD-RSH-CAM supercell at one k-point, with the atoms held where r²SCAN+rVV10 left them after a search in PBEsol, and corrected for its size", "program": "VASP 6.6.1, with our DFT code for the band gap and the permittivities, and pydefect 0.10.1 for the correction", "known_error": "Seven anion vacancies' levels were 0.2 eV from measured ones on average."}, "notes": ["Charges from +2 to −4 were calculated, in a supercell of 50 atoms whose images lie 10.0 Å apart. There, at one mean-value k-point, away from Γ, VASP relaxed 13 defect structures with PBEsol, and then, with r²SCAN+rVV10, the best at each charge that the defect held. A relaxation stops, often at its first step in the second functional, once it is predicted to gain under 4 meV more in the first or 8 meV in the second, and that gain is counted. One that runs out of steps may have up to 50 meV left. The size correction (after Kumagai and Oba) uses a static permittivity of 5.0 to 10.5 by axis.", "The remaining notes are on the crystal's structure and ground state.", "The gap in r²SCAN+rVV10 is typically 20 to 30% too narrow, by our tests."], "caution": "Some of these results are doubtful; see the notes after them.", "values": {"host_band_gap_eV": 3.43, "stable_charges": null, "transition_levels": [{"charges": "0/-2", "above_valence_band_eV": null, "below_conduction_band_eV": null}]}, "structure": {"cell": {"a": 6.394, "c": 20.234}, "sites": [["Mg", "6c", 0, 0, 0.1678], ["P", "6c", 0, 0, 0.4451], ["Se", "18f", 0.0016, 0.3384, 0.2514]], "relaxed_in": "r²SCAN+rVV10", "starting_structure": "a measured one from the Crystallography Open Database"}, "ground_state": {"method": "r²SCAN+rVV10", "program": "our DFT code", "energy_above_hull_meV_per_atom": 0, "magnetic_order": "none"}, "notes_on_the_results": {"notes": ["VASP then ran DD-RSH-CAM on seven of the defect's structures and on the perfect cell, with the atoms held. Those are the states that were stable in r²SCAN or might become so, and the hybrid hasn't tested any other charge. The valence-band top is the perfect cell's highest level, moved by r²SCAN's step from its k-point to the true top, and the gap of 3.4 eV is DD-RSH-CAM's by our DFT code. DD-RSH-CAM's share of exact exchange falls from 100% at short range to 17% at long range, which is the inverse of the crystal's electronic permittivity, and is half way between at 0.4 Å.", "The study in r²SCAN has these doubts. At a charge of −2, but for the move of the conduction-band bottom to HSE06's, electrons are bound hardly more deeply than in the perfect crystal, if at all, and may lie on the host. So that charge isn't counted. The charge +1 misses being stable by 0.16 eV. But its hole is taken to move with the valence-band top from r²SCAN to HSE06, which adds 0.33 eV, while those at +2 aren't, in much the same structure. So it may be stable, and its energy and levels aren't settled. Whether a charge more positive than 0 is stable isn't known, since that turns on an energy that this method can't give. Whether a charge more negative than 0 is stable isn't known, since that turns on an energy that this method can't give. The hybrid ran only on its structures, so a level beside a charge of −2 isn't settled here either.", "A charge of +1 or +2 isn't counted, since its last carriers may belong to the host, and stay near the defect only in so small a cell. But it may be a real state of the defect.", "As the Fermi level rises through the gap, the defect's charge seems to go from +2 to +1, then 0, then −2. (+2/+1) isn't settled, and came out 0.15 eV above the valence-band top and 3.28 eV below the conduction-band bottom. (+1/0) isn't settled, and came out 0.43 eV above the valence-band top and 3.00 eV below the conduction-band bottom. (0/−2) isn't settled, and came out 2.88 eV above the valence-band top and 0.55 eV below the conduction-band bottom. It takes more than one electron at once, but there the charge −1 lies 0.08 eV higher, so near that a negative U isn't shown.", "Counting from the valence-band top, the study from r²SCAN+rVV10's energies, in HSE06's gap of 3.0 eV, has (+2/0) at 0.09 eV; (0/−2) at 2.51 eV. That puts (+2/0) 2.92 eV and (0/−2) 0.50 eV below HSE06's conduction-band bottom. Not all of that study's levels are settled.", "At a charge of 0, its nearest P (at first 2.19 Å away) moves about 0.25 Å inwards. At a charge of +1, with one unpaired electron and 70% of the atoms' spin on one P and two Se, its nearest P (at first 2.19 Å away) moves about 0.05 Å outwards. At a charge of −2, its nearest P (at first 2.19 Å away) moves about 0.15 Å inwards. At a charge of +2, its nearest P (at first 2.19 Å away) moves about 0.5 Å outwards.", "That near the valence-band top, and at so high a charge, (+2/+1) may not lie in the gap at all, given the error of the correction for the cell's size."]}, "run_times": {"this_property": ["Our DFT code, r²SCAN DFPT permittivity and Born charges with their ground state (10 atoms, 81 k-points, further k-points of its own for the field's response): 40 s on 16 vCPUs (AMD EPYC).", "Our DFT code, RPA@r²SCAN dielectric matrix at one q-point with its ground state (10 atoms, 4 k-points, 996 empty bands, 150 eV screening cutoff): 14 s on 16 vCPUs (AMD EPYC).", "Our DFT code, DD-RSH-CAM single point (10 atoms, 50 k-points): 41 s on 16 vCPUs (AMD EPYC).", "Our DFT code, DD-RSH-CAM's screened stand-in single point with band energies (10 atoms, 50 k-points, bands at 4 k-points): 59 s on 16 vCPUs (AMD EPYC).", "Our DFT code, r²SCAN single point, 2 runs (10 atoms): 6 s (50 k-points) and 24 s (196 k-points) on 4 vCPUs (Intel Xeon).", "Our DFT code, r²SCAN single point with band energies, 4 runs (10 atoms): from 7 s (50 k-points, bands at 45 k-points) to 22 s (50 k-points, bands at 65 k-points) on 4 vCPUs, summing to 48 s.", "Our DFT code, HSE06 single point with band energies (10 atoms, 50 k-points, bands at 4 k-points): 74 s on 16 vCPUs (AMD EPYC).", "Our DFT code, r²SCAN DFPT Γ-point phonons, permittivity and Born charges with their ground state (10 atoms, 81 k-points, further k-points of its own for the field's response): 52 s on 16 vCPUs (AMD EPYC).", "pydefect, finite-size charge corrections, 24 runs: 2 to 3 s each on 4 vCPUs (AMD EPYC), summing to 53 s.", "Its runs, timed or not, include those on the perfect crystal, and the semilocal search for the defect's structures."]}}